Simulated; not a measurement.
{"material": "amorphous SiO₂/largely crystalline HfO₂ with an oxide layer of 75% Nb and 25% Ba", "family": "dipole layers between amorphous silica and largely crystalline hafnia", "design": {"dopant": "Nb", "codopant": "Ba", "share": 25}, "added_cations_1e14_per_cm2": {"Ba": 1.81, "Nb": 5.44}, "method": "Learned potentials made this structure. NEP89 quenched the two films, and PET-MAD relaxed them, and then, with every mass set to 25 u, melted the middle of the stack at 5000 K, held it at 3200 K for 4.5 ps, cooled it to 1400 K in 9 ps and then to 100 K, and relaxed it. r²SCAN at 500 eV (PAW, Γ point, dipole correction) then relaxed it for up to 12 steps, towards 0.12 eV/Å. Atoms tagged 0 stayed where the potentials put them, and those tagged 2 moved as one body. The undoped stacks' and crystalline oxides' values were calculated beforehand in the DFT code, with the same PAW files. A threshold shift is the vacuum step of a blank, which is the same stack with a layer of HfO₂, less this stack's.", "check_against_measurements": "This method missed its check: for six elements, differences between mean shifts were 0.32 V off, where 0.25 was allowed and predicting no change gives 0.44. That supports a large change's direction, and not its size. The other quantities are unchecked. No measured shift was compared for Ba. No measured shift was compared for Nb.", "limits": "There is no silicon channel, gate metal or fixed charge, and the layer was put at the interface by hand. The potentials have no explicit long-range electrostatics. PET-MAD's energies favour large dipoles more than r²SCAN's do, so it probably exaggerates differences between layers. The slab's free faces can set its gap. The melt's height is fixed by an assumed volume for each oxide, which the added thickness mostly repeats.", "note": "This is one small glass. Its step scatters from glass to glass by 0.6 to 1.2 V, depending on the layer, so only the mean of many is a prediction. A state's shares are as the DFT code divides it among the atoms, and another division would give other shares.", "zero_of_the_shifts": "The blank only adds HfO₂ to HfO₂, which should shift nothing, yet its vacuum step lies 0.26 ± 0.05 V from that of the stack with no layer, for an unknown cause. So the zero of these shifts is unsure by about that much, and those from the blank were mostly more negative than the measured ones.", "threshold_shift_of_all_cells_V": {"mean": -0.672, "standard_error": 0.066, "cells": 127, "mean_from_the_stack_with_no_layer": -0.406}, "r2SCAN": {"vacuum_step_hafnia_less_silica_eV": -0.062, "slab_gap_eV": 3.188, "highest_filled_state_shares": {"Si": 0.0, "O": 0.95, "Hf": 0.05, "Nb": 0.0, "Ba": 0.0}, "lowest_empty_state_shares": {"Si": 0.0, "O": 0.32, "Hf": 0.06, "Nb": 0.62, "Ba": 0.0}, "threshold_shift_V": -1.959, "largest_force_left_eV_per_angstrom": 0.106, "dopants": {"Ba": {"effective_coordination_number": 5.29, "oxygen_bond_angstrom": 2.771, "share_of_its_oxygens_on_Si": 0.69, "share_of_its_oxygens_on_Hf": 0.46}, "Nb": {"effective_coordination_number": 5.07, "oxygen_bond_angstrom": 1.953, "share_of_its_oxygens_on_Si": 0.13, "share_of_its_oxygens_on_Hf": 0.8}}, "Si_O_Si_bridges": 41, "oxygens_on_one_Si": 14, "O_O_bonds": 0}, "structure_from_the_learned_potentials": {"cell_angstrom": [10.5, 10.5, 30.0], "elements": "Si O Si O Si O Si Si O O O Si O Si O O O Si O O O O Si O Si O O O O Si O O O O O O Si Si Si Si Si O O O O O Si O O O O O O O O O Si O O O Si Si O O O Si O Si O O Si Si O O Hf Hf O O Hf O Hf O O O O Hf Hf O Hf O Hf O O Hf O O O O O Hf O Hf O O O O Hf O O O O Hf O O Hf O O Hf Hf O O Hf O Hf Hf O Hf O O O Hf O O O Hf O O O O O O Hf Hf O O O O Nb O O Nb O Nb O O O O O Nb O O O O Nb Ba O O Nb Ba", "tags": "0101000011111101111111011001100100101110100001111000001000010100110100101212211221211221122211122111212111112212111122111222121212212212221212221111111111111111111111111", "positions_angstrom": [[3.743, 9.258, 7.387], [4.96, 3.496, 11.283], [0.996, 9.025, 6.545], [2.865, 2.043, 10.475], [5.669, 6.847, 7.553], [3.729, 0.395, 7.6], [1.188, 6.043, 6.226], [9.689, 3.949, 5.995], [8.56, 5.988, 15.977], [3.014, 0.179, 12.835], [6.22, 10.211, 14.753], [8.638, 0.342, 9.127], [1.656, 6.954, 10.024], [1.777, 5.382, 10.543], [6.398, 7.084, 8.978], [7.911, 7.097, 11.036], [9.048, 0.798, 15.494], [4.714, 3.36, 12.923], [0.344, 4.685, 10.026], [9.055, 0.624, 10.656], [4.411, 8.578, 13.681], [8.654, 8.629, 15.95], [3.985, 4.706, 6.347], [6.491, 7.538, 14.974], [0.705, 9.172, 12.113], [5.349, 4.508, 5.422], [6.988, 3.467, 7.255], [7.022, 8.81, 12.764], [0.34, 0.211, 12.604], [10.188, 5.199, 8.66], [9.614, 4.097, 7.622], [8.32, 1.477, 12.983], [8.946, 6.193, 8.945], [3.477, 3.138, 6.586], [1.792, 5.302, 12.108], [4.702, 2.614, 8.667], [2.991, 9.38, 13.776], [8.3, 7.906, 12.379], [3.91, 3.204, 10.008], [4.295, 1.884, 7.283], [5.977, 8.796, 14.062], [2.595, 9.152, 6.238], [4.532, 5.652, 7.598], [8.241, 4.316, 5.289], [0.747, 9.041, 8.156], [3.025, 4.567, 9.806], [4.794, 4.632, 15.447], [8.348, 9.096, 9.108], [8.609, 6.918, 13.651], [8.18, 1.117, 6.251], [0.695, 7.567, 5.879], [9.844, 1.242, 8.26], [0.072, 10.287, 6.057], [0.232, 5.026, 5.408], [1.339, 9.392, 10.642], [2.716, 5.594, 5.822], [6.854, 4.629, 6.104], [5.634, 1.477, 6.471], [7.288, 1.22, 8.662], [9.738, 8.538, 12.053], [9.772, 1.103, 6.609], [8.102, 7.314, 15.231], [5.046, 8.304, 7.05], [3.22, 8.6, 8.78], [4.986, 4.748, 13.788], [7.952, 7.448, 9.419], [6.85, 6.189, 6.614], [1.72, 8.433, 9.373], [0.929, 5.877, 7.837], [10.278, 2.436, 5.811], [9.591, 1.21, 12.074], [7.044, 1.832, 7.166], [1.363, 2.829, 19.205], [3.041, 3.011, 22.698], [7.167, 1.44, 14.762], [1.792, 6.503, 24.284], [5.895, 4.757, 24.708], [4.101, 0.944, 16.912], [0.162, 1.154, 19.302], [0.645, 4.754, 24.711], [1.792, 3.005, 24.284], [9.855, 9.651, 18.598], [8.29, 3.004, 22.699], [3.722, 1.27, 21.069], [0.989, 2.793, 15.71], [9.704, 8.253, 23.18], [7.042, 3.005, 24.285], [6.181, 4.53, 16.269], [3.129, 3.165, 20.555], [0.648, 8.254, 24.705], [4.454, 8.257, 23.18], [5.569, 10.007, 22.895], [6.837, 7.895, 20.422], [2.943, 9.896, 20.615], [7.645, 3.546, 18.67], [0.647, 1.255, 24.707], [8.289, 6.508, 22.698], [9.743, 4.16, 17.45], [3.859, 3.374, 15.763], [3.012, 6.441, 20.627], [3.088, 4.758, 24.657], [8.165, 6.478, 20.518], [0.318, 6.502, 22.895], [4.39, 10.128, 19.099], [9.548, 4.644, 20.674], [1.779, 4.779, 20.694], [5.45, 8.287, 19.15], [4.254, 8.269, 20.961], [0.32, 3.005, 22.894], [3.038, 10.004, 22.697], [1.061, 10.48, 20.519], [9.705, 4.753, 23.181], [9.585, 8.099, 21.035], [7.058, 4.757, 20.968], [5.624, 1.182, 18.412], [6.513, 1.813, 20.151], [8.339, 1.259, 24.656], [1.791, 10.004, 24.282], [2.001, 1.745, 12.176], [1.653, 0.868, 17.606], [4.238, 4.745, 21.074], [9.705, 1.256, 23.181], [5.896, 1.255, 24.71], [7.04, 6.506, 24.283], [8.41, 10.18, 17.209], [3.089, 8.255, 24.655], [0.455, 4.867, 19.147], [3.089, 1.257, 24.65], [9.322, 1.516, 17.823], [8.336, 4.756, 24.653], [4.454, 4.756, 23.181], [6.735, 9.759, 18.238], [8.34, 8.256, 24.657], [8.289, 10.007, 22.699], [2.692, 2.677, 17.252], [5.568, 3.006, 22.896], [3.039, 6.506, 22.698], [5.897, 8.258, 24.707], [1.608, 6.612, 19.007], [0.316, 10.004, 22.895], [2.21, 4.706, 17.552], [4.457, 1.255, 23.179], [7.043, 10.006, 24.286], [5.568, 6.507, 22.893], [5.9, 2.447, 13.53], [4.232, 6.608, 18.985], [1.735, 8.465, 13.15], [0.332, 8.218, 19.607], [1.699, 8.075, 20.986], [2.584, 9.741, 15.295], [7.808, 3.106, 20.582], [3.951, 5.947, 15.847], [7.697, 4.901, 17.366], [1.617, 7.311, 16.378], [0.044, 2.527, 12.018], [8.432, 3.289, 15.115], [6.858, 1.399, 16.808], [9.382, 1.829, 20.694], [3.004, 9.918, 17.153], [7.171, 6.219, 18.468], [9.727, 6.665, 19.041], [4.158, 8.342, 17.159], [4.108, 2.723, 18.759], [9.75, 2.543, 16.237], [8.121, 4.193, 12.668], [2.105, 9.044, 18.664], [3.162, 2.96, 13.153], [2.928, 6.634, 17.354], [1.623, 5.35, 14.486]]}, "structure_after_r2SCAN": {"cell_angstrom": [10.5, 10.5, 30.0], "elements": "Si O Si O Si O Si Si O O O Si O Si O O O Si O O O O Si O Si O O O O Si O O O O O O Si Si Si Si Si O O O O O Si O O O O O O O O O Si O O O Si Si O O O Si O Si O O Si Si O O Hf Hf O O Hf O Hf O O O O Hf Hf O Hf O Hf O O Hf O O O O O Hf O Hf O O O O Hf O O O O Hf O O Hf O O Hf Hf O O Hf O Hf Hf O Hf O O O Hf O O O Hf O O O O O O Hf Hf O O O O Nb O O Nb O Nb O O O O O Nb O O O O Nb Ba O O Nb Ba", "tags": "0101000011111101111111011001100100101110100001111000001000010100110100101212211221211221122211122111212111112212111122111222121212212212221212221111111111111111111111111", "positions_angstrom": [[3.743, 9.258, 7.387], [4.959, 3.555, 11.224], [0.996, 9.025, 6.545], [2.81, 2.136, 10.435], [5.669, 6.847, 7.553], [3.729, 0.395, 7.6], [1.188, 6.043, 6.226], [9.689, 3.949, 5.995], [8.669, 6.095, 15.875], [3.032, 0.268, 12.688], [6.252, 10.289, 14.682], [8.64, 0.338, 9.117], [1.622, 6.993, 10.034], [1.778, 5.417, 10.545], [6.398, 7.084, 8.978], [7.926, 7.161, 10.992], [9.088, 0.878, 15.353], [4.733, 3.439, 12.869], [0.348, 4.706, 10.023], [9.069, 0.615, 10.632], [4.506, 8.681, 13.482], [8.748, 8.724, 15.745], [3.985, 4.706, 6.347], [6.553, 7.611, 14.855], [0.75, 9.263, 12.072], [5.349, 4.508, 5.422], [6.988, 3.467, 7.255], [7.129, 8.93, 12.691], [0.337, 0.28, 12.578], [10.188, 5.199, 8.66], [9.614, 4.097, 7.622], [8.296, 1.549, 12.896], [8.946, 6.193, 8.945], [3.477, 3.138, 6.586], [1.808, 5.314, 12.104], [4.702, 2.614, 8.667], [3.082, 9.464, 13.626], [8.367, 7.98, 12.305], [3.892, 3.261, 9.982], [4.295, 1.884, 7.283], [6.047, 8.885, 13.957], [2.595, 9.152, 6.238], [4.532, 5.652, 7.598], [8.241, 4.316, 5.289], [0.747, 9.041, 8.156], [3.025, 4.637, 9.761], [4.819, 4.791, 15.315], [8.349, 9.107, 9.045], [8.66, 6.959, 13.543], [8.18, 1.117, 6.251], [0.695, 7.567, 5.879], [9.844, 1.242, 8.26], [0.072, 10.287, 6.057], [0.232, 5.026, 5.408], [1.376, 9.482, 10.597], [2.716, 5.594, 5.822], [6.854, 4.629, 6.104], [5.634, 1.477, 6.471], [7.288, 1.22, 8.662], [9.812, 8.572, 11.953], [9.772, 1.103, 6.609], [8.165, 7.391, 15.105], [5.046, 8.304, 7.05], [3.22, 8.6, 8.78], [5.058, 4.853, 13.662], [7.959, 7.467, 9.388], [6.85, 6.189, 6.614], [1.722, 8.463, 9.382], [0.929, 5.877, 7.837], [10.278, 2.436, 5.811], [9.587, 1.27, 12.031], [7.044, 1.832, 7.166], [1.502, 2.809, 19.06], [3.224, 2.995, 22.52], [7.191, 1.521, 14.695], [1.976, 6.487, 24.106], [6.079, 4.742, 24.53], [4.309, 1.033, 16.736], [0.313, 1.132, 19.148], [0.829, 4.738, 24.532], [1.976, 2.989, 24.106], [10.021, 9.635, 18.391], [8.474, 2.989, 22.52], [3.876, 1.245, 20.864], [1.055, 2.786, 15.577], [9.888, 8.237, 23.002], [7.226, 2.99, 24.107], [6.222, 4.751, 16.124], [3.26, 3.162, 20.399], [0.832, 8.238, 24.526], [4.638, 8.241, 23.002], [5.753, 9.991, 22.716], [7.025, 7.928, 20.316], [3.138, 9.856, 20.439], [7.768, 3.68, 18.512], [0.831, 1.24, 24.529], [8.473, 6.493, 22.52], [9.837, 4.233, 17.255], [3.988, 3.468, 15.658], [3.189, 6.417, 20.446], [3.272, 4.743, 24.478], [8.336, 6.5, 20.372], [0.502, 6.486, 22.716], [4.543, 10.109, 18.879], [9.683, 4.602, 20.476], [1.926, 4.792, 20.494], [5.689, 8.231, 18.978], [4.447, 8.256, 20.769], [0.504, 2.99, 22.716], [3.222, 9.989, 22.518], [1.218, 10.324, 20.232], [9.889, 4.738, 23.003], [9.763, 8.085, 20.864], [7.216, 4.777, 20.838], [5.76, 1.207, 18.308], [6.731, 1.864, 19.973], [8.523, 1.243, 24.478], [1.975, 9.988, 24.103], [1.99, 1.854, 12.156], [1.858, 0.86, 17.488], [4.395, 4.727, 20.886], [9.889, 1.24, 23.002], [6.08, 1.24, 24.532], [7.224, 6.49, 24.105], [8.563, 10.218, 17.067], [3.273, 8.24, 24.477], [0.616, 4.886, 18.919], [3.272, 1.242, 24.471], [9.49, 1.548, 17.687], [8.52, 4.741, 24.475], [4.638, 4.741, 23.003], [6.901, 9.772, 18.078], [8.524, 8.24, 24.478], [8.472, 9.991, 22.521], [2.815, 2.762, 17.119], [5.752, 2.99, 22.718], [3.223, 6.49, 22.52], [6.081, 8.243, 24.529], [1.744, 6.634, 18.849], [0.5, 9.989, 22.716], [2.219, 4.726, 17.396], [4.64, 1.24, 23.0], [7.226, 9.99, 24.107], [5.752, 6.492, 22.715], [5.928, 2.531, 13.453], [4.365, 6.634, 18.782], [1.8, 8.55, 13.074], [0.517, 8.228, 19.45], [1.889, 8.057, 20.824], [2.739, 9.844, 15.149], [8.017, 3.162, 20.446], [3.892, 6.052, 15.664], [7.746, 5.019, 17.23], [1.606, 7.38, 16.221], [0.022, 2.593, 11.958], [8.471, 3.386, 14.994], [6.996, 1.492, 16.737], [9.577, 1.796, 20.557], [3.222, 10.028, 16.988], [7.188, 6.38, 18.297], [9.858, 6.665, 18.866], [4.324, 8.377, 16.881], [4.235, 2.758, 18.613], [9.808, 2.615, 16.105], [8.037, 4.27, 12.574], [2.343, 8.916, 18.394], [3.19, 3.031, 13.115], [3.003, 6.896, 17.201], [1.439, 5.413, 14.532]]}, "run_times": ["melt and quench of 2 cells with the learned potential PET-MAD, 64 runs (169 atoms): 2,236 to 5,344 s each on 4 vCPUs (AMD EPYC, Intel Xeon).", "r²SCAN relaxation, 127 runs (169 atoms): 127 to 1,087 s each on 16 vCPUs (AMD EPYC, Intel Xeon).", "HSE06 single point, 4 runs (169 atoms): 777 to 958 s each on 16 vCPUs (Intel Xeon)."]}